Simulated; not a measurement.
{"formula": "Hg3AsS4Cl", "space_group": "P6_3mc", "property": "relaxed structure and ground state", "method": {"name": "rev-vdW-DF2", "program": "VASP 6.6.1", "in_general": "The crystal is relaxed with density functional theory in VASP, a plane-wave PAW code, using rev-vdW-DF2, a nonlocal van der Waals functional, with spin. DFT starts from a learned potential's guess (PET-MAD or PET-OMat) where that lies near the starting structure, and from the starting structure too where the guess goes far. A few collinear magnetic orders are tried wherever a moment survives, and the relaxation keeps the starting symmetry unless such an order lowers it. All this is at 0 K, for perfectly ordered crystals, without zero-point energy, spin–orbit coupling or a Hubbard U. VASP gives the energies, forces and stresses, and our own optimiser moves the atoms and the cell, with the stress corrected for the finite cutoff."}, "values": {"volume_Å3_per_atom": 24.51, "density_g_per_cm3": 6.33, "formation_energy_eV_per_atom": -0.274, "band_gap_eV": 1.3, "least_direct_gap_eV": 1.69, "magnetic_order": "none"}, "structure": {"cell": {"a": 7.537, "c": 8.968}, "sites": [["Hg", "6c", 0.4963, 0.5037, 0], ["As", "2a", 0, 0, 0.0218], ["S", "2b", "1/3", "2/3", 0.1427], ["S", "6c", 0.1481, 0.8519, 0.3812], ["Cl", "2b", "1/3", "2/3", 0.7171]], "relaxed_in": "rev-vdW-DF2", "starting_structure": "a measured one from the Crystallography Open Database", "before_relaxation": {"space_group": "P6_3mc", "cell": {"a": 7.431, "c": 9.003}, "sites": [["Hg", "6c", 0.4959, 0.5041, 0], ["As", "2a", 0, 0, 0.0227], ["S", "2b", "1/3", "2/3", 0.1387], ["S", "6c", 0.1486, 0.8514, 0.3859], ["Cl", "2b", "1/3", "2/3", 0.7193]]}}, "measured": ["Measured at an unlisted temperature: a = 7.431 Å and c = 9.003 Å (Inorganic Chemistry, 2000; COD 4321633). The relaxed volume is 2.5% larger. In the measured cell, the relaxed fractional coordinates put every atom within 0.05 Å of its measured place."], "notes_on_the_results": {"notes": ["Relaxed Hg₃AsS₄Cl: space group P6_3mc, 18 atoms in the primitive cell, 24.51 Å³ per atom, 6.33 g/cm³", "Neighbours: Hg has 3 S (1 at 2.48 and 2 at 2.56 Å) and 2 Cl at 2.96 and 3.31 Å. As has 3 S at 2.31 Å [AsS₃ trigonal pyramid]. S1 has 3 Hg at 2.48 Å. S2 has 1 As at 2.31 Å and 2 Hg at 2.56 Å. Cl has 6 Hg (3 at 2.96 and 3 at 3.31 Å). The shortest Hg–Hg distance is 3.69 Å.", "Formation energy: −0.274 eV per atom, from β-Hg (space group I4/mmm; rev-vdW-DF2 puts this form 18 meV per atom lower than α-Hg), grey As (space group R-3m), orthorhombic S₈ (space group Fddd) and Cl₂ molecules.", "Magnetism: no moments survive from a start with parallel spins.", "Band gap (rev-vdW-DF2): 1.30 eV, indirect, from K to a point near k = (0, 0, 0.3). The least direct gap is 1.69 eV, at a point near k = (0, 0, 0.3). Here k is in the reciprocal axes of the conventional cell."]}, "run_times": {"this_calculation": ["The learned potential PET-MAD, first guess at the structure, which DFT may not use (18 atoms): 10 s on 4 vCPUs (AMD EPYC).", "VASP, rev-vdW-DF2 single point (18 atoms, 18 k-points, spin-polarised, light settings): 86 s on 32 vCPUs (Intel Xeon).", "The learned potential PET-OMat, finite-difference Hessian to precondition DFT's relaxation, 2 runs (18 atoms): 8 to 10 s each on 4 vCPUs (AMD EPYC).", "VASP, rev-vdW-DF2 relaxation, 2 runs (18 atoms): 4.6 min (4×4×4 k-mesh, 3 steps) and 4.6 min (18 k-points, 4 steps) on 32 vCPUs (Intel Xeon).", "VASP, rev-vdW-DF2 single point with band energies (18 atoms, 3×3×3 k-mesh, bands at 50 k-points): 2.9 min on 32 vCPUs (Intel Xeon).", "Together these used 7.3 vCPU-hours."]}}